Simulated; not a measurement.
{"formula": "Fe2As", "space_group": "P4/nmm", "property": "the elastic constants, and the bulk, shear and Young's moduli", "method": {"name": "small strains, starting from the crystal as relaxed in LAK", "program": "VASP 6.6.1", "run_in": "LAK", "as_run": ["VASP strained the relaxed crystal, in LAK."], "in_general": "The cell is strained slightly along each independent direction, its atoms are relaxed, and the elastic constants are read from the stresses, in the ground state's own method and magnetic order. The moduli are Hill's means for a dense polycrystal at 0 K. They say how a perfect crystal gives at first, and nothing of when it yields or breaks. Our DFT code, VASP or ABINIT gives the forces and stresses, and our own scripts fit the constants to them. Outside our DFT code they also relax the atoms, and they correct VASP's stress for its cutoff."}, "notes": ["VASP strained the relaxed crystal, in LAK."], "caution": "Some of these results are doubtful; see the notes after them.", "values": {"bulk_modulus_in_GPa": null, "shear_modulus_in_GPa": null, "Young's_modulus_in_GPa": null}, "structure": {"origin_choice": 2, "cell": {"a": 3.89, "c": 5.911}, "sites": [["Fe", "2a", 0.75, 0.25, 0], ["Fe", "2c", 0.25, 0.25, 0.2779], ["As", "2c", 0.25, 0.25, 0.7171]], "relaxed_in": "LAK", "starting_structure": "a measured one from the Crystallography Open Database"}, "notes_on_the_results": {"notes": ["Stiffness: no reliable result. A strained cell lies 1.7 meV per atom lower than it would if its stress were linear in the strain, so the stresses give no reliable elastic constants. That can happen where a strain lets an open shell's orbitals or spins settle into another state, or where the crystal is near an instability.", "A linear fit to the stresses all the same gives, in GPa, C₁₁ = 103, C₁₂ = 85.1, C₁₃ = 77.3, C₃₃ = 156, C₄₄ = 29.6, C₆₆ = 47.1 (atoms relaxed under strains of about 2%, x along a and y in the plane of a and b). Hill's mean of those gives a bulk modulus of 92.4 GPa and a shear modulus of 25.5 GPa. These numbers may be far off, and don't count as results."]}, "run_times": {"this_calculation": ["The learned potential PET-OMat, finite-difference Hessian to precondition DFT's relaxation, 5 runs (12 atoms): 10 to 12 s each on 4 vCPUs (AMD EPYC), summing to 53 s.", "VASP, LAK relaxation in a fixed cell for the elastic constants, 5 runs (12 atoms, 1,125 k-points, spin-polarised): from 32 min (3 steps) to 5.7 h (9 steps) on 32 vCPUs, summing to 12 h.", "Together these used 371 vCPU-hours."]}}